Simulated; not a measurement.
{"property": "capture of carriers at a defect's level", "host": "Hf₀.₅Zr₀.₅O₂ in hafnia's polar orthorhombic form, with Hf and Zr in alternate (001) planes", "formula": "HfZrO4", "space_group": "Pc", "defect": "a vacancy of Hf next to an interstitial H", "symbol": "v_Hf–H_i", "level": "(+2/+1)", "series": ["Capture at the levels of v_Hf–H_i in Hf₀.₅Zr₀.₅O₂ in hafnia's polar orthorhombic form, with Hf and Zr in alternate (001) planes", "Capture at the (+2/+1) level of v_Hf in Hf₀.₅Zr₀.₅O₂ in hafnia's polar orthorhombic form, with Hf and Zr in alternate (001) planes, alone and with a neighbouring defect", "Capture at the (+2/+1) level of H_i in Hf₀.₅Zr₀.₅O₂ in hafnia's polar orthorhombic form, with Hf and Zr in alternate (001) planes, alone and with a neighbouring defect"], "method": "Every value is calculated by DFT, and not measured, in our plane-wave PAW DFT code. Each is under its method's name: the screened hybrid HSE06; DD-r²SCAN, which is r²SCAN with a share of 1/ε∞ = 0.205 of unscreened exact exchange; the middle-range hybrid HISS; or plain r²SCAN, whose gap is too narrow. The cell has 144 sites, on r²SCAN's lattice, with one mean-value k-point and smooth cutoffs centred on 510 eV (HSE06 and HISS) and 540 eV (DD-r²SCAN and r²SCAN). Each charge's start came from a search of many sites, shapes and spins in r²SCAN and HSE06, on an earlier build. HSE06 relaxed those starts. To find two states that a downhill path joins, one charge's structure is then given the other charge and relaxed. Each method relaxed both states at those spins, and followed each along the line through the minima, with closed shells kept unpolarised. Lower electronic states were searched for at both minima's structures, and not at the other points. The points take a looser SCF tolerance than the default, which moved a test's energy by under 0.2 meV. Where the carrier leaves its orbital on the defect, the difference of the two curves is extended as a straight line. Levels have Kumagai and Oba's correction (Phys. Rev. B 89, 195205), and count from that method's own band edges. The ions beyond the cell are added, as a second vibration that a point charge displaces, to the relaxation energies, Huang–Rhys factors, light, barriers and cross-sections. Cross-sections follow Alkauskas, Yan and Van de Walle (Phys. Rev. B 90, 075202), on each method's anharmonic curves. All take HSE06's electron–phonon coupling with the bands within 26 meV of the edge, uncorrected for the cell's charge, and a point charge's Sommerfeld factor at HSE06's harmonic mean mass. That analysis is by our own code. There is no spin–orbit coupling, dispersion term, vibrational entropy or narrowing of the gap by vibrations.", "lab_check": {"result": "This kind missed most of the marks that were set before it was compared with measurements. Only its levels passed. The figures are HSE06's, mostly for Si, Ge and GaN, and no gate oxide or silicon nitride was checked.", "levels": "Passed in HSE06 and DD-r²SCAN, and missed in the other two. 55 of 57 were found, and missed by 0.13 eV on average (10% of the gap), and by up to 0.67. DD-r²SCAN's missed by 0.13, HISS's by 0.18 and r²SCAN's by 0.28. Differences within a host missed by 0.14 eV, which is 90% of their mean size, though those over 0.2 eV had the right sign in 93% of pairs. The only three in oxides (Ga₂O₃ and ZnO) were all about 0.4 eV too shallow (34 to 71% of their depth). HSE06's gaps of GaN and AlN are 8% too narrow, and the other hybrids' 5 to 16% too wide. Oxides' gaps may be further off.", "relaxation_energies": "Missed. 20 were too large by 0.17 eV on average (53% of the measured mean), as an offset and not a factor, and the other hybrids' were larger still. In GaN about 0.07 eV of that comes from how the measured ones are defined. Changes within a host were good to 28%, and those over 0.1 eV had the right sign in 96% of pairs. Ten phonon energies were 37% too low, largely as they leave out the ions beyond the cell.", "light": "Missed. All 16 energies were too low, by 0.45 eV on average (17%; DD-r²SCAN's missed by 12% and HISS's by 11%) and by up to 1.3 in ZnO, though changes over 0.2 eV within a host all had the right sign. Ten widths in GaN were within 11% on average, but their order was unreliable.", "cross_sections": "Missed badly. 30 of 44 got a value. The 16 that release under three times their relaxation energy were off by a median factor of 10, and by up to 10⁵. The other 14 were off by a median factor of about 6,000, and by up to 10¹⁰ or more, nearly all too low, as were all 7 at attractive centres.", "barriers": "Missed. The cross-sections' own had a value for only 11, which missed by 0.02 eV on average, or as much as their size. Of the 16 classical barriers on the curves, 8 were under 0.1 eV, and the rest were 0.12 to 2.3 eV. So a high barrier or a small cross-section here doesn't show that the real capture is slow."}, "known_error": "A random sample, of 69 levels of 25 defects, was repeated in HSE06 in a cell about twice as large, at one k-point. In gaps over 2 eV the levels moved by 0.3% of the gap on average, the relaxation energies by 1.5% of their mean and the barriers by 5% of theirs. In narrower gaps those were 1.3%, 7% and 27%, the last mostly in a few cases. Cross-sections typically moved under twofold, but at worst by over 10⁵ (in Ge). By the later, fuller set of those repeats, about one in nine distances between the minima, and one in seven Huang–Rhys factors, moved by 10% or more. Searching 26 crossings in all coordinates changed their barriers by about 20% of their mean, and lowered 5 by over 0.1 eV. In a small cell, VASP's HSE06 repeated 172 sums of the two relaxation energies to 0.3% of their mean in the wider gaps, and to 0.5% in the narrower. In one more it ended in another electronic state, and was 55% higher. A barrier that rests on an extended curve is rough. Searching 61 defects again, with three times the random moves, found a lower state at 7 of their 183 stable charges (4%).", "definitions": "Q is the mass-weighted distance along the straight line from the higher charge's minimum (x = 0) to the lower's (x = 1). A charge's relaxation energy is its energy at the other's structure above its own minimum. Its phonon energy is from the cell's curvature along Q about that minimum, and its Huang–Rhys factor counts the phonons in its relaxation. A barrier on the curves is the least classical energy at which the two states meet, with the carrier at its band's edge. Tunnelling or a crossing off the line can make a real activation energy far lower, and a repulsive centre's field adds to it. Marcus's is (released − λ)²/4λ, for the mean relaxation energy λ, where the two are within twofold. A capture is inverted if it releases more than the final charge's relaxation energy. Light's energies are vertical ones, between the level and that band's edge. They're given where they lie in the gap and both charges keep the carrier on the defect, and don't show that it glows. A width is at half height, for a Gaussian. It takes one vibration along the line for all those in the cell, and so is narrower than they would give wherever soft and stiff ones both take part. A cross-section is for direct capture by many phonons alone, into one final structure, and is the coefficient over √(3kT/m), with the density-of-states mass. It leaves out capture through excited or hydrogen-like states, other vibrations, Auger capture and light, so a real one can be far larger. The carrier is taken to be in its band, though many oxides trap holes by themselves. A host's atom between the sites, with an empty site beside it, has sometimes just swung aside by about 1 Å, with its bonds whole. A small v is a vacancy.", "notes_with_values_in_HSE06_unless_they_name_another_method": ["In this host HSE06 traps a hole with no defect, about 0.35 eV from its band's edge. So a defect binds one only by as much as its level is deeper than that.", "Some of these results are doubtful; see the notes after them."], "band_gap_eV": {"HSE06": 5.62, "DD-r²SCAN": 6.33, "HISS": 6.49, "r²SCAN": 4.47}, "level_above_valence_band_eV": {"HSE06": 0.68, "DD-r²SCAN": 0.96, "HISS": 1.07, "r²SCAN": 0.01}, "distance_between_the_minima_u½Å": {"HSE06": 2.14, "DD-r²SCAN": 2.13, "HISS": 2.58, "r²SCAN": 1.88}, "longest_move_of_an_atom_Å": {"HSE06": 0.16, "DD-r²SCAN": 0.16, "HISS": 0.26, "r²SCAN": 0.17}, "part_of_each_relaxation_energy_from_ions_beyond_the_cell_eV": 0.29, "states": [{"charge": 2, "net_spin_μB": 1, "structure_in_HSE06": "One O lies between the sites, with 2 O at 1.32 Å. One H lies between the sites, with 1 O at 0.96 Å. A 3-fold site of O is empty, 1.74 Å from the O and 2.56 Å from the H. A 7-fold site of Hf is empty, 1.10 Å from the O and 1.19 Å from the H. The two empty sites are 2.04 Å apart. Those two atoms are 2.04 Å apart.", "relaxation_is_a_rough_one_from_an_extended_curve_in": "HSE06, DD-r²SCAN and r²SCAN", "relaxation_energy_eV": {"HSE06": 1.15, "DD-r²SCAN": 1.2, "HISS": 1.33, "r²SCAN": 0.75}, "phonon_energy_meV": {"HSE06": 43, "DD-r²SCAN": 44, "HISS": 37, "r²SCAN": 35}, "Huang_Rhys_factor": {"HSE06": 24.0, "DD-r²SCAN": 24.0, "HISS": 32.0, "r²SCAN": 17.0}}, {"charge": 1, "net_spin_μB": 0, "structure_in_HSE06": "One O lies between the sites, with 2 O at 1.42 Å. One H lies between the sites, with 1 O at 0.97 Å. A 3-fold site of O is empty, 1.73 Å from the O and 2.56 Å from the H. A 7-fold site of Hf is empty, 1.09 Å from the O and 1.14 Å from the H. The two empty sites are 2.04 Å apart. Those two atoms are 1.92 Å apart.", "relaxation_energy_eV": {"HSE06": 1.31, "DD-r²SCAN": 1.35, "HISS": 1.48, "r²SCAN": 1.05}, "phonon_energy_meV": {"HSE06": 43, "DD-r²SCAN": 44, "HISS": 39, "r²SCAN": 42}, "Huang_Rhys_factor": {"HSE06": 27.0, "DD-r²SCAN": 28.0, "HISS": 34.0, "r²SCAN": 22.0}}], "electron_capture": {"reaction": "v_Hf–H_i(+2) + e⁻ → v_Hf–H_i(+1)", "centre": "attractive", "energy_released_eV": {"HSE06": 4.93, "DD-r²SCAN": 5.37, "HISS": 5.42, "r²SCAN": 4.45}, "barrier_on_the_curves_eV": {"HSE06": "over 2.5", "DD-r²SCAN": "over 2.5", "HISS": "over 2.5"}, "Marcus's_barrier_eV": {"HSE06": "over 2.5", "DD-r²SCAN": "over 2.5", "HISS": "over 2.5", "r²SCAN": "over 2.5"}, "emitted_light_eV": {"HSE06": 3.63, "DD-r²SCAN": 4.02, "HISS": 3.94, "r²SCAN": 3.4}, "its_width_at_0_K_eV": {"HSE06": 0.62, "DD-r²SCAN": 0.64, "HISS": 0.62, "r²SCAN": 0.59}, "doubts_on_the_cross_section": "In HSE06 the capture releases over three times its relaxation energy, where one vibration gives far too little, and other routes usually take over. An attractive centre often captures much faster through its hydrogen-like states.", "direct_multiphonon_cross_section_at_300_K_cm²": {"HSE06": "under 1e-24", "DD-r²SCAN": "under 1e-24", "HISS": "under 1e-24", "r²SCAN": "under 1e-24"}, "in_HSE06": {"coupling_eV_per_u½Å": 0.017, "coupling_taken_at": "v_Hf–H_i(+2)", "Sommerfeld_factor_at_300_K": 18.0}}, "hole_capture": {"reaction": "v_Hf–H_i(+1) + h⁺ → v_Hf–H_i(+2)", "centre": "repulsive", "energy_released_eV": {"HSE06": 0.68, "DD-r²SCAN": 0.96, "HISS": 1.07, "r²SCAN": 0.01}, "barrier_rests_on_an_extended_curve_in": "HSE06, DD-r²SCAN and r²SCAN", "barrier_on_the_curves_eV": {"HSE06": 0.05, "DD-r²SCAN": 0.01, "HISS": 0.01}, "Marcus's_barrier_eV": {"HSE06": 0.06, "DD-r²SCAN": 0.02, "HISS": 0.02, "r²SCAN": 0.22}, "absorbed_light_that_frees_the_carrier_eV": {"HSE06": 1.99, "DD-r²SCAN": 2.31, "HISS": 2.55, "r²SCAN": 1.06}, "direct_multiphonon_cross_section_at_300_K_cm²": {"HSE06": 2e-17, "DD-r²SCAN": 8.3e-17, "HISS": 1.1e-16, "r²SCAN": 6.1e-20}, "its_range_among_the_hybrids_in_decades": 0.7, "in_HSE06": {"coupling_eV_per_u½Å": 0.024, "coupling_taken_at": "v_Hf–H_i(+2)", "Sommerfeld_factor_at_300_K": 0.016, "coefficient_at_300_K_cm³_per_s": 1.5e-10, "cross_section_cm²": {"150 K": 4.4e-18, "450 K": 4.1e-17}, "its_activation_energy_near_300_K_eV": 0.05}}, "agreement_between_methods": {"the_level_lies": {"in the gap's lower half": "HSE06, DD-r²SCAN, HISS and r²SCAN"}, "the_lower_barrier_on_the_curves_is": {"the hole's": "HSE06, DD-r²SCAN, HISS and r²SCAN"}, "the_electron's_capture_is": {"inverted": "HSE06, DD-r²SCAN, HISS and r²SCAN"}, "the_hole's_capture_is": {"not inverted": "HSE06, DD-r²SCAN, HISS and r²SCAN"}, "range_of_λ_among_the_hybrids_as_percent_of_its_mean": 13}, "atoms_in_HSE06": {"orbital_that_takes_the_carrier": "By Löwdin's projections at x = 0.5 and one k-point, which can make like atoms differ, it has 35% on O1 (mostly p), 24% on O3 (mostly p) and 24% on O4 (mostly p), and 3% on the half of the atoms that is furthest from the defect.", "bonds_and_near_distances_that_change_most_Å_from_+2_to_+1": ["O3–Zr2 2.322 → 2.175", "Zr3–O3 2.387 → 2.253", "O5–O3 4.248 → 4.381", "O3–O7 3.899 → 4.024", "O4–O3 2.176 → 2.298", "O4–Hf3 2.252 → 2.139", "O1–O3 1.317 → 1.425", "O4–O1 1.320 → 1.421", "Zr4–O4 2.575 → 2.486"], "columns": "atom | place at x = 0, in Å from the defect's middle | move to x = 1, in Å | moments at x = 0 and 1, in μB | Bader charges likewise", "nearest_atoms": ["H1 | -0.55 -1.06 0.56 | 0.11 0.07 0.10 | 0.00 0.00 | 0.63 0.64", "O1 | 0.76 0.45 0.19 | -0.03 0.00 0.03 | 0.38 0.00 | 0.09 -0.12", "O2 | -1.04 -1.55 1.22 | 0.02 0.01 -0.01 | 0.00 0.00 | -1.32 -1.33", "O3 | 0.90 0.52 1.50 | 0.03 0.02 0.12 | 0.27 0.00 | -0.47 -0.72", "O4 | 1.93 0.45 -0.42 | 0.08 0.00 0.01 | 0.25 0.00 | -0.48 -0.70", "O5 | -1.37 -1.66 -1.35 | -0.01 -0.01 -0.02 | 0.00 0.00 | -1.33 -1.33", "O6 | -1.19 3.17 -1.24 | -0.02 0.02 -0.01 | 0.00 0.00 | -1.41 -1.41", "Hf1 | -2.48 2.21 0.09 | 0.01 0.00 0.00 | 0.00 0.00 | 2.75 2.75", "O7 | 1.57 -2.02 -1.39 | 0.00 -0.04 0.00 | 0.01 0.00 | -1.34 -1.34", "Zr1 | 0.09 2.23 -2.72 | -0.01 0.01 0.01 | 0.00 0.00 | 2.71 2.71", "O8 | 1.67 -1.95 1.38 | -0.01 -0.06 0.00 | 0.02 0.00 | -1.32 -1.32", "O9 | -3.07 0.49 -0.74 | 0.00 0.01 0.00 | 0.00 0.00 | -1.38 -1.38", "Hf2 | -2.31 -2.91 -0.04 | 0.01 0.01 0.00 | 0.00 0.00 | 2.79 2.78", "O10 | -1.68 1.14 1.70 | -0.02 0.00 0.01 | 0.00 0.00 | -1.37 -1.37", "Zr2 | -0.09 2.31 2.59 | 0.05 -0.06 -0.04 | 0.01 0.00 | 2.73 2.75", "Zr3 | 2.74 -0.61 2.53 | -0.06 0.01 -0.05 | 0.01 0.00 | 2.73 2.74", "Zr4 | 2.65 -0.66 -2.63 | -0.03 0.03 0.07 | 0.00 0.00 | 2.74 2.75", "O11 | 3.53 -3.93 1.80 | 0.01 -0.01 0.00 | 0.00 0.00 | -1.36 -1.37"]}, "curves_in_HSE06": {"columns": "x | Q in u½Å | the cell's energy in eV above its own minimum, of v_Hf–H_i(+2) | of v_Hf–H_i(+1). Brackets mark a point that the curve leaves out, as one charge's electrons are changing their state there or before it, and a dash one that wasn't obtained.", "points": ["-1.47 | -3.15 | 2.622 | 6.738", "-1.11 | -2.37 | 1.418 | 4.799", "-0.75 | -1.60 | 0.616 | 3.227", "-0.38 | -0.82 | 0.154 | 1.979", "0.00 | 0.00 | 0.000 | 1.020", "0.25 | 0.53 | 0.061 | 0.568", "0.50 | 1.07 | 0.235 | 0.251", "0.75 | 1.60 | 0.503 | 0.062", "1.00 | 2.14 | (0.798) | 0.000", "1.37 | 2.94 | (1.037) | 0.138", "1.78 | 3.81 | – | 0.598", "2.20 | 4.70 | – | 1.398", "2.64 | 5.64 | – | 2.595"]}, "host_crystal": {"primitive_cell_Å": ["0.0000 5.0511 0.0000", "-0.0077 0.0000 5.0781", "5.2654 0.0000 -0.0080"], "supercell_matrix": [[-2, 1, -1], [1, -2, -1], [-1, -2, 1]], "nearest_image_Å": 12.5, "means_over_directions_in_r²SCAN": {"optical_permittivity": 4.88, "static_permittivity": 23.6, "mean_longitudinal_optical_phonon_meV": 83}, "masses_of_one_band_and_valley_in_HSE06": {"electron": {"density_of_states": 1.8, "harmonic_mean": 1.8}, "hole": {"density_of_states": 2.5, "harmonic_mean": 1.7}}}, "notes_on_the_results": {"notes_with_values_in_HSE06_unless_they_name_another_method": ["With no defect, this host traps two holes in HSE06 as an O–O bond, and this level is little deeper than that, if at all. "]}, "run_times": ["HSE06 relaxation and search for lower electronic states in our DFT code, 3 runs (144 atoms): 29 to 40 s each on one H100.", "HSE06 in our DFT code: both charges' relaxations, the points of both curves, and the searches for lower electronic states (144 atoms): 247 s on one H100.", "HSE06 relaxation of the perfect supercell, and band edges in the primitive cell, in our DFT code (144 atoms): 24 s on one H200.", "HSE06 electron–phonon couplings with the band edges in our DFT code (144 atoms): 154 s on one H100.", "DD-r²SCAN in our DFT code: both charges' relaxations, the points of both curves, and the searches for lower electronic states (144 atoms): 263 s on one H100.", "DD-r²SCAN relaxation of the perfect supercell, and band edges in the primitive cell, in our DFT code (144 atoms): 24 s on one H200.", "HISS in our DFT code: both charges' relaxations, the points of both curves, and the searches for lower electronic states (144 atoms): 292 s on one H100.", "HISS relaxation of the perfect supercell, and band edges in the primitive cell, in our DFT code (144 atoms): 34 s on one H200.", "r²SCAN in our DFT code: both charges' relaxations, the points of both curves, and the searches for lower electronic states (144 atoms): 1,239 s on 32 vCPUs (Intel Xeon 6975P-C).", "r²SCAN relaxation of the perfect supercell, and band edges in the primitive cell, in our DFT code (144 atoms): 17 s on 32 vCPUs (AMD EPYC)."]}